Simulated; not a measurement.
{"formula": "Sr3ScRhO6", "space_group": "R-3c", "property": "core-level shift in X-ray photoemission", "of": {"line": "Sr 3d", "reference": "strontium, in space group 225"}, "method": {"name": "r²SCAN without spin–orbit coupling, with a core electron taken out of one atom in a supercell of 44 atoms, and the valence electrons relaxed (ΔSCF). Our own script subtracts the reference crystal's result", "program": "VASP 6.6.1, with our DFT code and pydefect 0.10.1 for a charged supercell's images", "known_error": "In our tests on 16 lines of oxides with a gap, 11 shifts were 0.4 to 1.5 eV above the measured ones, by 1.1 on average, and the others, which were Ti's and those of the narrow-gap Bi₂O₂Se, were up to 0.8 below them."}, "notes": ["The hole leaves the supercell charged. The screening part includes a correction of +0.55 eV for its periodic images, with the electrons' permittivity of 4.1 to 5.2 that our DFT code gives in r²SCAN.", "Counted from the valence band's top, as the known error's measurements of such crystals are too, a shift tells as much of that top as of the atom's charge. Counted from the Fermi level, as most spectra are, the line would lie higher by up to that top's real distance from the conduction band. The top is r²SCAN's, whose error differs between kinds of state, so a small shift between two crystals with unlike tops may be the functional's.", "A positive shift is a higher binding energy than the reference's. The initial-state part is from the level's depth in the ground state, and the screening part is positive where the hole is screened less well than in the reference. Satellites, vibrations and surfaces are left out.", "The level's depth is from the crystal's own cell, and the screening part from two runs of the supercell with the same settings, with the hole and without. There the hole's atom is a species of its own, and the others may have softer PAW files.", "The reference was calculated at its measured structure.", "The remaining notes are on the crystal's structure and ground state.", "In our tests on compounds of Rh, Ir, Pd, Pt or Au with oxygen or a halogen, the gap in r²SCAN was typically 30 to 50% narrower than HSE06's, which may itself be too wide."], "values": {"binding_energy_from_the_valence_band_top_eV": 132.23, "binding_energy_shift_eV": -1.97, "initial_state_part_eV": -3.48, "screening_part_eV": 1.51, "counted_from": "the valence band's top", "reference_counted_from": "the Fermi level"}, "structure": {"cell": {"a": 9.681, "c": 11.036}, "sites": [["Sr", "18e", 0.3695, 0, 0.25], ["Sc", "6a", 0, 0, 0.25], ["Rh", "6b", 0, 0, 0], ["O", "36f", 0.0206, 0.1733, 0.381]], "relaxed_in": "r²SCAN", "starting_structure": "a calculated one from the Materials Project"}, "ground_state": {"method": "r²SCAN", "program": "our DFT code", "energy_above_hull_meV_per_atom": 0, "magnetic_order": "none"}, "run_times": {"this_property": ["Our DFT code, r²SCAN DFPT permittivity and Born charges with their ground state (22 atoms, 80 k-points, 80-point k-mesh for the density and further k-points of its own for the field's response): 12 s on 16 vCPUs (AMD EPYC).", "pydefect, image-charge correction: 1 s on 4 vCPUs (Intel Xeon).", "Its runs, timed or not, include those on its reference."]}}